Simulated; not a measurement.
{"title": "The residual resistivity of amorphous W72N18O10", "composition, at.%": {"W": 72.1, "N": 17.9, "O": 10.0}, "series": ["The residual resistivity of amorphous W–N–O with W:N about 4:1", "The residual resistivity of amorphous W–N–O with about 10 at.% O"], "method": "The Kubo–Greenwood formula, summed by our own script on the levels and velocities of plane-wave PAW DFT in VASP 6.6.1, in r²SCAN, PBEsol and LDA, all on structures that PBEsol relaxed at 520 eV on 2×2×2 k-points. Each method has one self-consistent run on each cell, on 8 other inequivalent k-points, at 400 eV, with a Gaussian smearing of 0.1 eV and the PBE PAW datasets N, O and W. The runs have no spin, and no moments were tried. A periodic cell conducts perfectly by itself, so each one's conductivity, as a mean over directions, was summed with an added scattering rate η of 0.1 to 0.5 eV (a Lorentzian's half width), and fitted to 1/(ρ + aη) + cη. The result is the cells' mean ρ, and the extrapolation is our own. The atoms are at rest, so it leaves out phonons, as well as grain boundaries, surfaces, spin–orbit coupling and localisation beyond the cell.", "structures found by": "Three glasses of 140 atoms in a cube were quenched on the learned potential PET-MAD-XS, which has no spin, with every mass set to 40 u. Each random packing was held at 4200 K for 4 ps, cooled to 1260 K at a fixed volume, in 20 ps, and then further at zero pressure. The learned potential PET-MAD relaxed its atoms, and PBEsol then relaxed those and its volume. That is a far faster quench than any real one, and a deposited film may be less dense, differently ordered, partly crystalline or of several phases.", "our tests": "We haven't tested the size of the glass's cell, or the speed of its quench.", "lab check": "This method missed its lab check on glasses. r²SCAN (or PBEsol, for one with moments) was off by a factor of 1.5 on average, where our limit for passing is 1.35, against the measured resistivities of 14 amorphous alloys of transition metals with Si, Al or N. It was too low for 12 of them, and sevenfold too low for the richest in Si. It also put two of Ti with Si in the wrong order, among three pairs that differ only in composition. All were of two elements, only one had N, and none had Cu, Ru, Rh, Ir, B, C, O or two transition metals.", "results": {"r²SCAN": {"the residual resistivity, in µΩ·cm": 182, "the same from each cell alone, µΩ·cm": [194, 180, 171], "the same from η of 0.2 to 0.6 eV, µΩ·cm": 180, "states at the Fermi level, per eV and atom": 0.5}, "PBEsol": {"the residual resistivity, in µΩ·cm": 172, "the same from each cell alone, µΩ·cm": [181, 172, 163], "the same from η of 0.2 to 0.6 eV, µΩ·cm": 170, "states at the Fermi level, per eV and atom": 0.54}, "LDA": {"the residual resistivity, in µΩ·cm": 169, "the same from each cell alone, µΩ·cm": [178, 169, 160], "the same from η of 0.2 to 0.6 eV, µΩ·cm": 167, "states at the Fermi level, per eV and atom": 0.54}}, "the methods' range, as % of their mean": 7, "each element's rough share of the states at the Fermi level within the atoms' spheres, in r²SCAN, %": {"W": 95, "N": 3, "O": 2}, "the relaxed cells, in PBEsol": {"density, g/cm³": 16.8, "shortest and typical distance from an atom of the first element to the nearest of the second, Å": {"O–O": [2.33, 2.5], "O–N": [2.37, 2.65], "O–W": [1.88, 2.0], "N–N": [2.38, 2.86], "N–W": [1.87, 2.0], "W–W": [2.42, 2.62]}}, "the first cell": {"vectors, Å": [[12.382, 0.0, 0.0], [0.0, 12.382, 0.0], [0.0, 0.0, 12.382]], "atoms, Å": [["N", 2.77, 10.44, 6.56], ["N", 10.19, 1.57, 10.01], ["N", 5.48, 9.22, 11.95], ["N", 8.72, 6.65, 6.33], ["N", 10.3, 9.37, 10.35], ["N", 3.94, 9.74, 1.65], ["N", 5.78, 7.94, 2.27], ["N", 6.29, 3.27, 6.73], ["N", 2.06, 3.85, 8.95], ["N", 4.12, 4.58, 0.77], ["N", 3.53, 2.48, 5.61], ["N", 12.32, 11.28, 10.98], ["N", 3.04, 0.72, 8.02], ["N", 9.2, 6.9, 0.29], ["N", 5.65, 11.77, 0.95], ["N", 5.37, 12.01, 9.75], ["N", 7.65, 1.39, 11.97], ["N", 3.73, 10.39, 10.32], ["N", 0.51, 11.07, 1.46], ["N", 4.82, 5.35, 10.66], ["N", 10.04, 9.6, 1.02], ["N", 5.37, 10.2, 4.43], ["N", 4.75, 1.45, 11.83], ["N", 11.71, 1.86, 2.2], ["N", 7.83, 4.32, 9.06], ["O", 7.32, 10.53, 3.1], ["O", 7.75, 9.42, 10.54], ["O", 9.6, 2.83, 0.28], ["O", 11.76, 10.98, 3.71], ["O", 7.59, 9.08, 0.92], ["O", 10.55, 12.25, 0.7], ["O", 7.29, 4.33, 11.63], ["O", 0.25, 2.74, 10.1], ["O", 8.14, 0.13, 1.79], ["O", 9.49, 11.75, 3.7], ["O", 0.05, 1.56, 12.27], ["O", 8.51, 11.35, 11.86], ["O", 2.25, 1.06, 10.9], ["O", 6.19, 6.44, 0.19], ["W", 8.75, 5.87, 8.2], ["W", 11.59, 2.3, 4.24], ["W", 7.75, 4.79, 5.53], ["W", 9.14, 7.31, 4.39], ["W", 6.57, 7.07, 6.66], ["W", 10.58, 3.59, 1.99], ["W", 3.05, 6.25, 10.56], ["W", 11.91, 5.29, 0.4], ["W", 3.81, 6.96, 5.71], ["W", 6.27, 5.49, 9.35], ["W", 10.39, 6.55, 2.09], ["W", 2.17, 8.62, 7.46], ["W", 5.27, 5.11, 4.25], ["W", 7.56, 0.19, 3.76], ["W", 10.4, 7.79, 9.13], ["W", 4.68, 7.8, 8.35], ["W", 6.34, 2.57, 11.33], ["W", 1.87, 2.04, 4.36], ["W", 1.35, 11.47, 7.61], ["W", 2.33, 2.84, 7.16], ["W", 0.99, 2.83, 1.27], ["W", 9.34, 1.03, 7.97], ["W", 9.51, 3.38, 9.25], ["W", 1.03, 6.54, 5.94], ["W", 10.69, 5.03, 4.41], ["W", 4.76, 1.65, 7.21], ["W", 2.59, 8.76, 10.06], ["W", 4.72, 6.31, 1.81], ["W", 6.53, 9.77, 7.56], ["W", 10.96, 5.47, 10.15], ["W", 8.92, 10.47, 9.11], ["W", 6.78, 0.04, 8.44], ["W", 8.79, 9.27, 2.54], ["W", 11.96, 8.82, 6.77], ["W", 6.6, 2.68, 8.77], ["W", 2.51, 6.68, 3.36], ["W", 5.14, 4.82, 7.15], ["W", 0.04, 4.08, 8.45], ["W", 8.28, 11.37, 6.45], ["W", 1.34, 1.45, 9.05], ["W", 5.76, 10.1, 10.12], ["W", 6.43, 2.93, 3.39], ["W", 10.92, 6.21, 6.81], ["W", 4.0, 10.79, 12.38], ["W", 10.51, 10.8, 11.75], ["W", 11.92, 7.71, 4.21], ["W", 9.05, 4.9, 0.29], ["W", 2.64, 5.6, 7.87], ["W", 8.2, 4.96, 2.87], ["W", 10.74, 8.07, 12.04], ["W", 9.95, 0.6, 5.34], ["W", 4.93, 11.37, 2.83], ["W", 0.22, 11.96, 5.29], ["W", 5.3, 1.36, 1.39], ["W", 4.43, 9.42, 6.03], ["W", 0.62, 4.88, 3.1], ["W", 0.69, 7.2, 11.34], ["W", 4.08, 11.18, 8.26], ["W", 11.47, 0.01, 9.43], ["W", 11.58, 9.66, 2.23], ["W", 11.21, 2.98, 11.48], ["W", 0.51, 6.84, 8.77], ["W", 2.86, 4.49, 5.12], ["W", 10.09, 3.41, 6.69], ["W", 2.71, 11.61, 4.75], ["W", 7.39, 1.81, 5.98], ["W", 1.38, 0.14, 0.22], ["W", 4.58, 1.39, 4.3], ["W", 2.94, 0.85, 2.13], ["W", 9.08, 8.63, 6.93], ["W", 7.28, 9.53, 4.9], ["W", 6.52, 7.22, 3.99], ["W", 2.23, 10.45, 2.4], ["W", 0.89, 9.79, 12.25], ["W", 1.78, 9.07, 4.77], ["W", 3.57, 3.65, 2.58], ["W", 4.28, 8.68, 3.34], ["W", 2.0, 11.41, 10.31], ["W", 4.02, 3.83, 9.58], ["W", 7.57, 7.13, 1.52], ["W", 5.68, 11.86, 5.73], ["W", 10.87, 11.12, 7.32], ["W", 3.39, 2.92, 12.3], ["W", 4.13, 1.13, 9.96], ["W", 10.04, 0.71, 2.33], ["W", 8.04, 2.12, 1.47], ["W", 6.2, 4.33, 1.02], ["W", 8.57, 0.48, 10.5], ["W", 0.56, 7.56, 1.67], ["W", 6.85, 10.58, 0.07], ["W", 12.07, 1.47, 7.02], ["W", 2.24, 5.47, 0.82], ["W", 5.23, 7.43, 11.13], ["W", 10.23, 10.02, 4.76], ["W", 7.38, 7.95, 9.28], ["W", 0.44, 0.27, 2.8], ["W", 1.3, 4.32, 10.96], ["W", 0.01, 9.67, 9.5], ["W", 2.95, 8.15, 0.6], ["W", 8.98, 2.82, 4.12], ["W", 0.34, 4.0, 5.85]]}, "run_times": ["melting and quenching, on the learned potential PET-MAD-XS, 3 runs (140 atoms): 685 to 1,045 s each on 4 vCPUs (AMD EPYC, Intel Xeon).", "relaxations with the learned potential PET-MAD, and not DFT, 3 runs (140 atoms): 36 to 46 s each on 4 vCPUs (AMD EPYC).", "PBEsol relaxation, in VASP, 8 runs (140 atoms): 333 to 2,943 s each on 32 vCPUs (AMD EPYC).", "r²SCAN single point with optical matrix elements, in VASP, 3 runs (140 atoms): 901 to 1,227 s each on 32 vCPUs (AMD EPYC, Intel Xeon).", "PBEsol single point with optical matrix elements, in VASP, 3 runs (140 atoms): 632 to 1,148 s each on 32 vCPUs (AMD EPYC).", "LDA single point with optical matrix elements, in VASP, 3 runs (140 atoms): 911 to 1,350 s each on 32 vCPUs (AMD EPYC)."]}